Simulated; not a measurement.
{"subject": "Segregation of Ni in place of Al to the Σ3 (112)[1-10] symmetric tilt boundary of RhAl (CsCl type)", "series": ["Guests in place of Al at the Σ3 (112)[1-10] symmetric tilt boundary of RhAl (CsCl type), in which the guest changes", "Ni in place of Al at the grain boundaries of RhAl (CsCl type), in which the boundary changes"], "method": "Plane-wave PAW r²SCAN, at a cutoff of 480 eV, with no spin–orbit coupling, zero-point energy or entropy. The periodic cell has 192 sites and one guest for every 0.87 nm² of the boundary, 9.9 Å from its images. Its size is fixed, and its second boundary, whose atoms are held, is 14.8 Å away. The learned potential PET-MAD proposed forms at the boundary from 30 starts. r²SCAN relaxed 3 of those forms, mostly the likeliest to be lowest. The perfect crystal, in a cell of 128 sites, was searched likewise. Throughout, the perfect crystal included, the guest replaces one Al atom. It may prefer another sort of site, which isn't compared here. A guest beside a vacancy wasn't tried, and a large one may lie lower there. Relaxations ran to 0.015 eV/Å, looser than the program's default, on 4 k-points with a Gaussian smearing of 0.25 eV. Each energy is a single point on 22 k-points, at a smearing of 0.15 eV, with a search for lower electronic states, extrapolated to no smearing. In those the program solves a few k-points and interpolates to the rest, which isn't its default, and the search's trials take a coarser mesh. The other cells' meshes are about as dense. The other methods are such single points on r²SCAN's lowest structures, scaled to their own volume of RhAl: PBEsol (360 eV, lengths × 0.9977) and RPBE (360 eV, lengths × 1.0142). Neighbours are an element's atoms up to 1.25 times as far as its nearest. A segregation energy is a form's energy less that of the guest's lowest form in the perfect crystal, so a negative one means that the boundary binds it. Whether the guest would dissolve or precipitate isn't tested.", "known_errors": "In our tests on 6 cases in conducting compounds, twice the area moved the lowest segregation energy by 0.03 eV on average (3% of the mean size, and at most 0.05 eV), and the change in the work of separation by 0.02 eV on average (2% of the mean size, and at most 0.03 eV). Harder searches on other potentials found a form over 0.05 eV lower, in the bulk or at the boundary, in 1 of 20 random cases, and on the faces in 1 of 20. The wider cells were of NiAl, RuAl and TiN, the searches were in those, ZrN and TaN, and neither had a silicide or an antisite.", "lab_check": "Too few measurements could be compared to pass or fail our segregation energies in conducting compounds. Against the only one, a loosely measured free energy in NiAl, r²SCAN bound the guest too strongly, by 438% of the measured size.", "clean_boundary": {"method": "r²SCAN", "crystal": "CsCl type", "sigma": 3, "disorientation_deg": 60.0, "energy_J_m2": 0.646, "excess_volume_A": 0.18, "work_of_separation_J_m2": 3.93, "roomiest_hole_radius_A": 1.9, "roomiest_hole_radius_in_the_bulk_A": 1.67, "repeat_in_coincidence_cells": 1, "found_by": "A search of 1,212 trials on interatomic potentials, ranked by the learned PET-MAD, varied the grains' slide, the boundary's number of atoms and its repeat, at the crystal's composition. r²SCAN relaxed the lowest candidates, and this is the lowest of those that ended soundly, or the simplest that ties with it."}, "in_the_perfect_crystal": [{"form": "in place of Al", "r²SCAN": {"site_without_the_guest": {"neighbours": "8 Rh at a mean 2.58 Å and 6 Al at a mean 2.98 Å", "Voronoi_volume_A3": 13.2}, "guest_to_neighbours_A": {"Rh": [2.6, 2.6, 2.6, 2.6, 2.6, 2.6, 2.6, 2.6], "Al": [2.93, 2.93, 2.93, 2.93, 2.93, 2.93]}, "guest_Voronoi_volume_A3": 13.3, "largest_move_of_the_host_A": 0.05, "guest_Bader_charge_e": 0.13, "guest_Hirshfeld_moment_muB": 0.74}, "PBEsol": {"guest_Hirshfeld_moment_muB": 0.0}, "RPBE": {"guest_Hirshfeld_moment_muB": 0.0}}], "at_the_boundary": [{"form": "in place of Al, 1.3 Å from the plane", "such_places_per_nm2": 9.2, "r²SCAN": {"site_without_the_guest": {"neighbours": "7 Rh at a mean 2.59 Å and 6 Al at a mean 2.93 Å", "Voronoi_volume_A3": 13.7}, "guest_to_neighbours_A": {"Al": [2.37, 2.86, 2.86], "Rh": [2.6, 2.61, 2.65, 2.65, 2.66, 2.66, 2.75]}, "guest_Voronoi_volume_A3": 13.7, "largest_move_of_the_host_A": 0.12, "guest_Bader_charge_e": -0.22, "guest_Hirshfeld_moment_muB": 0.4, "segregation_energy_eV": -0.25}, "PBEsol": {"guest_Hirshfeld_moment_muB": 0.0}, "RPBE": {"guest_Hirshfeld_moment_muB": 0.0}}, {"form": "in place of Al, 2.5 Å from the plane (the tightest site)", "such_places_per_nm2": 9.2, "r²SCAN": {"site_without_the_guest": {"neighbours": "8 Rh at a mean 2.59 Å and 6 Al at a mean 2.98 Å", "Voronoi_volume_A3": 13.3}, "guest_to_neighbours_A": {"Rh": [2.56, 2.56, 2.59, 2.62, 2.62, 2.63, 2.64, 2.64], "Al": [2.86, 2.86, 2.97, 2.98, 2.98, 2.98]}, "guest_Voronoi_volume_A3": 13.4, "largest_move_of_the_host_A": 0.06, "guest_Bader_charge_e": 0.16, "guest_Hirshfeld_moment_muB": 0.85, "segregation_energy_eV": 0.19}}, {"form": "in place of Al, on the plane (the roomiest site)", "such_places_per_nm2": 4.6, "r²SCAN": {"site_without_the_guest": {"neighbours": "8 Rh at a mean 2.64 Å and 6 Al at a mean 3.03 Å", "Voronoi_volume_A3": 14.2}, "guest_to_neighbours_A": {"Rh": [2.61, 2.64, 2.67, 2.67, 2.68, 2.68, 2.68, 2.68], "Al": [2.96, 2.96, 2.96, 2.96, 3.03, 3.03]}, "guest_Voronoi_volume_A3": 14.3, "largest_move_of_the_host_A": 0.08, "guest_Bader_charge_e": 0.24, "guest_Hirshfeld_moment_muB": 1.08, "segregation_energy_eV": 0.55}}], "lowest_form": {"segregation_energy_eV": {"r²SCAN": -0.25, "PBEsol": -0.26, "RPBE": -0.24}, "agreement": "The methods agree on the sign. In r²SCAN, PBEsol and RPBE the boundary binds the guest. They span 0.02 eV, or 8% of the largest."}, "cohesion": {"method": "The cell is parted at the weakest cut that was found for the clean boundary (others may be as weak) by 13 Å of vacuum, with a dipole correction, and relaxed. The change in the work of separation is the guest's energy on the faces less that in its lowest form at the boundary (Rice and Wang's measure), so a positive one strengthens it and a negative one embrittles it. This is ideal brittle parting, with no plasticity, and it matters only as far as the guest gathers there. r²SCAN relaxed 4 of the potential's forms on the faces.", "lab_check": "Too few measurements could be compared to pass or fail our changes to cohesion in conducting compounds. r²SCAN had the right sign for 0 of 2 guests that mechanical tests find to strengthen NiAl's boundaries, or for 2 of 2 with the guest left where the cut finds it. No other compound was checked.", "with_the_guest_in_its_lowest_form_on_or_just_under_either_face": {"form": "in place of Al, 2.4 Å beneath the outermost plane of a face that ends in Al and Rh", "r²SCAN": {"site_without_the_guest": {"neighbours": "8 Rh at a mean 2.57 Å and 6 Al at a mean 2.97 Å", "Voronoi_volume_A3": 13.1}, "guest_to_neighbours_A": {"Rh": [2.45, 2.59, 2.6, 2.6, 2.6, 2.61, 2.61, 2.61], "Al": [2.82, 2.92, 2.92, 2.96, 2.97, 2.97]}, "guest_Voronoi_volume_A3": 13.1, "largest_move_of_the_host_A": 0.1, "guest_Bader_charge_e": 0.2, "guest_Hirshfeld_moment_muB": 0.88, "change_in_work_function_eV": -0.01, "segregation_energy_eV": 0.42}, "PBEsol": {"guest_Hirshfeld_moment_muB": 0.0}, "RPBE": {"guest_Hirshfeld_moment_muB": 0.35}, "change_in_work_of_separation_eV_per_guest": {"r²SCAN": 0.67, "PBEsol": 0.75, "RPBE": 0.69}, "at_this_coverage": {"r²SCAN": {"J_m2": 0.12, "percent_of_the_clean_work": 3.1}}, "agreement": "The methods agree on the sign. In r²SCAN, PBEsol and RPBE it raises the work of separation of the boundary. They span 0.08 eV, or 11% of the largest."}, "with_the_guest_left_where_that_cut_finds_it": {"form": "in place of Al, 1.0 Å beneath the outermost plane of a face that ends in Al and Rh, though open to the vacuum", "r²SCAN": {"site_without_the_guest": {"neighbours": "7 Rh at a mean 2.59 Å and 5 Al at a mean 2.98 Å"}, "guest_to_neighbours_A": {"Rh": [2.48, 2.48, 2.52, 2.67, 2.67, 2.68, 2.73], "Al": [2.76, 2.76, 3.02, 3.05, 3.05]}, "largest_move_of_the_host_A": 0.11, "guest_Bader_charge_e": 0.09, "guest_Hirshfeld_moment_muB": 0.63, "change_in_work_function_eV": 0.01, "segregation_energy_eV": 0.47}, "PBEsol": {"guest_Hirshfeld_moment_muB": 0.0}, "RPBE": {"guest_Hirshfeld_moment_muB": 0.0}, "change_in_work_of_separation_eV_per_guest": {"r²SCAN": 0.72, "PBEsol": 0.73, "RPBE": 0.65}, "at_this_coverage": {"r²SCAN": {"J_m2": 0.13, "percent_of_the_clean_work": 3.4}}, "agreement": "The methods agree on the sign. In r²SCAN, PBEsol and RPBE it raises the work of this parting, which isn't the easiest. They span 0.08 eV, or 11% of the largest."}}, "structure": {"about": "The lowest form at the boundary, relaxed in r²SCAN, in Å, from the guest outwards. The boundary is normal to z.", "cell": [[8.425, 5.159, 0.0], [-8.425, 5.159, 0.0], [0.0, 0.0, 29.547]], "atoms": "Ni 0.00 0.00 0.00; Al 0.00 -0.07 2.37; Rh 0.00 -2.60 -0.22; Rh 0.00 2.60 -0.25; Rh -2.10 0.85 -1.37; Rh 2.10 0.85 -1.37; Rh -2.19 -0.95 1.17; Rh 2.19 -0.95 1.17; Rh 0.00 -0.86 -2.61; Al -2.06 1.64 1.11; Al 2.07 1.64 1.11; Al -2.07 -1.69 -1.30; Al 2.07 -1.69 -1.30; Al 0.00 1.69 -2.56; Rh 0.00 2.55 2.49; Rh 0.00 -2.63 2.52; Al -4.20 -0.03 -0.20; Al 4.21 -0.03 -0.20; Al -2.10 -3.49 1.14; Al 2.10 -3.50 1.14; Al -2.11 3.43 -1.34; Al 2.11 3.43 -1.34; Rh 2.10 0.81 3.64; Rh -2.10 0.81 3.64; Al 0.00 -3.44 -2.57; Al 2.10 0.00 -3.79; Al -2.10 0.00 -3.79; Al -2.11 -1.76 3.61; Al 2.11 -1.76 3.61; Al -4.22 -0.06 2.48; Al 4.22 -0.06 2.48; Rh -4.21 2.57 -0.23; Rh 4.21 2.57 -0.23; Rh 0.00 -0.88 4.89; Rh -4.21 -0.87 -2.63; Rh 4.21 -0.87 -2.63; Rh 0.00 4.30 -2.63; Rh 2.11 -2.58 -3.80; Rh -2.11 -2.58 -3.80; Rh 2.10 2.58 -3.82; Rh -2.10 2.58 -3.82; Rh 0.00 0.87 -5.03; Al 0.00 1.68 4.85; Al 0.00 5.14 -0.20; Al 4.20 1.71 -2.57; Al -4.20 1.71 -2.57; Al 0.00 -1.71 -5.00; Al -2.10 3.40 3.62; Al 2.10 3.40 3.62; Rh -4.20 2.53 2.51; Rh 4.20 2.53 2.51; Al 0.00 5.10 2.48; Al 0.00 -3.47 4.86; Al 0.00 3.44 -5.02; Al 2.10 -0.02 6.07; Al -2.10 -0.02 6.07; Rh -6.31 -0.91 1.15; Rh 6.32 -0.91 1.14; Rh 0.00 4.27 4.91; Rh -6.31 0.84 -1.37; Rh 6.31 0.84 -1.37; Rh 4.21 -0.89 4.91; Rh -4.21 -0.89 4.91; Rh 0.00 -4.29 -5.02; Rh 4.21 0.87 -5.03; Rh -4.21 0.87 -5.03; Rh 2.10 -0.85 -6.24; Rh -2.11 -0.85 -6.24; Al 4.20 1.69 4.86; Al -4.21 1.69 4.86; Al 4.21 -1.72 -5.02; Al -4.21 -1.72 -5.02; Al 2.10 1.73 -6.24; Al -2.11 1.73 -6.24; Rh 2.10 2.56 6.09; Rh -2.11 2.56 6.09; Rh 2.11 -2.60 6.09; Rh -2.11 -2.60 6.09; Rh -6.31 0.81 3.66; Rh 6.31 0.81 3.66; Rh 0.00 0.85 7.31; Al 6.32 0.00 -3.80; Al -6.32 0.00 -3.80; Al 2.10 -3.43 -6.23; Al -2.11 -3.43 -6.23; Al 0.00 0.01 -7.45; Al 0.00 -1.74 7.30; Rh 0.00 -2.57 -7.44; Rh 0.00 2.59 -7.45; Al 0.00 3.42 7.31; Rh 4.21 0.85 7.31; Rh -4.21 0.85 7.31; Rh 0.00 -4.31 7.31; Al 4.21 0.01 -7.45; Al -4.21 0.01 -7.45; Al 4.21 -1.74 7.31; Al -4.21 -1.74 7.31; Al 6.32 -0.02 6.08; Al -6.32 -0.02 6.08; Rh 2.10 -0.87 8.52; Rh -2.11 -0.87 8.52; Rh 6.32 -0.85 -6.24; Rh -6.32 -0.85 -6.24; Rh 4.21 -2.58 -7.45; Rh -4.22 -2.58 -7.45; Al 2.10 1.71 8.52; Al -2.11 1.71 8.52; Rh 2.10 0.87 -8.67; Rh -2.11 0.87 -8.67; Al 0.00 -5.14 -7.45; Al 2.10 -1.71 -8.68; Al -2.11 -1.71 -8.68; Al 2.10 -3.45 8.52; Al -2.11 -3.45 8.52; Al 2.10 3.45 -8.68; Al -2.11 3.45 -8.68; Al 0.00 0.00 9.73; Rh -0.01 -0.85 -9.85; Al -0.01 1.74 -9.90; Rh 0.00 2.57 9.74; Rh 0.00 -2.59 9.73; Al -0.01 -3.42 -9.90; Al 4.21 0.00 9.74; Al -4.22 0.00 9.74; Rh 6.32 -0.87 8.53; Rh -6.32 -0.87 8.53; Rh 4.21 -0.85 -9.85; Rh -4.22 -0.85 -9.85; Rh -0.01 4.31 -9.85; Rh 6.31 0.88 -8.67; Rh -6.32 0.88 -8.67; Al 4.21 1.74 -9.90; Al -4.22 1.74 -9.90; Rh 4.21 2.57 9.74; Rh -4.22 2.57 9.74; Rh 2.10 0.86 10.96; Rh -2.11 0.86 10.96; Al 2.10 -1.72 10.97; Al -2.11 -1.72 10.97; Al 2.10 0.02 -11.15; Al -2.11 0.02 -11.15; Rh 2.10 -2.55 -11.12; Rh -2.11 -2.55 -11.12; Rh 2.10 2.61 -11.12; Rh -2.11 2.61 -11.12; Al 2.10 3.44 10.97; Al -2.11 3.44 10.97; Rh -0.01 -0.86 12.14; Rh -0.01 0.89 -12.25; Al -0.01 1.73 12.19; Al -0.01 -1.67 -12.29; Al -0.01 -3.43 12.19; Rh 6.31 0.86 10.96; Rh -6.32 0.86 10.96; Al -0.01 3.48 -12.29; Al 6.31 0.02 -11.14; Al -6.33 0.02 -11.14; Al 8.42 0.00 9.74; Rh 4.21 -0.85 12.14; Rh -4.22 -0.85 12.14; Rh -0.01 4.30 12.14; Rh -0.01 -4.27 -12.25; Rh 4.20 0.89 -12.25; Rh -4.22 0.89 -12.25; Al 4.21 1.73 12.19; Al -4.22 1.73 12.19; Al 4.20 -1.67 -12.29; Al -4.22 -1.67 -12.29; Al 2.10 0.02 13.43; Al -2.11 0.02 13.43; Rh 2.10 -2.55 13.40; Rh -2.11 -2.55 13.40; Rh 2.10 -0.81 -13.63; Rh -2.11 -0.81 -13.63; Rh 2.10 2.61 13.41; Rh -2.11 2.61 13.40; Al 2.10 1.76 -13.63; Al -2.11 1.76 -13.63; Al 2.10 -3.40 -13.63; Al -2.11 -3.40 -13.63; Rh -0.01 0.89 14.54; Al -0.01 -1.67 14.58; Al 6.31 0.02 13.43; Al -6.33 0.02 13.43; Al -0.01 3.48 14.58; Rh 6.31 -0.81 -13.63; Rh -6.33 -0.81 -13.63; Rh -0.01 -4.27 14.54; Rh 4.20 0.89 14.54; Rh -4.22 0.89 14.54; Al 4.20 -1.67 14.58; Al -4.22 -1.67 14.58"}, "run_times": ["relaxations with the learned potential PET-MAD, which propose the guest's sites, 3 runs (128 to 192 atoms): 44 to 159 s each on 16 vCPUs (AMD EPYC).", "r²SCAN relaxation, 4 runs (128 to 192 atoms): 91 to 1,328 s each on 8 vCPUs (AMD EPYC, Intel Xeon).", "r²SCAN single point, with a search for lower electronic states, in the DFT code, 3 runs (128 to 192 atoms): 231 to 1,799 s each on 16 vCPUs (AMD EPYC, AMD EPYC 9755).", "PBEsol stresses of the perfect crystal, for its lattice, in the DFT code (2 atoms): 10 s on 16 vCPUs (AMD EPYC).", "PBEsol single point, with a search for lower electronic states, in the DFT code, 2 runs (128 atoms): 61 to 746 s each on 16 vCPUs (AMD EPYC, Intel Xeon).", "RPBE stresses of the perfect crystal, for its lattice, in the DFT code (2 atoms): 8 s on 16 vCPUs (AMD EPYC).", "RPBE single point, with a search for lower electronic states, in the DFT code, 2 runs (128 atoms): 130 to 508 s each on 16 vCPUs (AMD EPYC 9755, Intel Xeon).", "r²SCAN relaxation, 3 runs (192 atoms): 438 to 754 s each on 16 vCPUs (AMD EPYC, Intel Xeon).", "r²SCAN single point, with a search for lower electronic states, in the DFT code, 3 runs (192 atoms): 1,014 to 3,077 s each on 32 vCPUs (AMD EPYC, Intel Xeon).", "PBEsol single point, with a search for lower electronic states, in the DFT code, 5 runs (192 atoms): 24 to 40 s each on one H100.", "RPBE single point, with a search for lower electronic states, in the DFT code, 5 runs (192 atoms): 26 to 43 s each on one H100.", "r²SCAN relaxation, 8 runs (192 atoms): 16 to 48 s each on one H100.", "r²SCAN single point, with a search for lower electronic states, in the DFT code, 3 runs (192 atoms): 68 to 78 s each on one H100."]}